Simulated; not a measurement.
{"formula": "VRhSb", "space_group": "F-43m", "property": "plasma frequency and Fermi velocity", "method": {"name": "r²SCAN", "program": "The DFT code and BoltzTraP2 26.3.1", "known_error": "In our tests on 28 metals, its plasma frequencies missed the measured ones by 13% in the median and were mostly too high, most of all in the magnets Fe and FeSn, at 1.7 and 2.6 times the measured."}, "notes": ["BoltzTraP2 interpolated the bands from 432 irreducible k-points. The sums over the Fermi surface are at 300 K, without spin–orbit coupling, averaged over magnetic domains. The plasma frequency is Drude's, unscreened. All electrons are taken to have one mean free path λ, which isn't calculated. Correlations that make electrons heavier are left out.", "These are the figures of the magnetic order that is given, and can change much with that order.", "The remaining notes are on the crystal's structure and ground state.", "r²SCAN can give a metal moments that are too large, or that the real one lacks, and can choose the wrong order.", "r²SCAN's large moments on V made several metals' volumes over 5% too large in our tests."], "caution": "The crystal's structure or ground state is in some doubt; see the notes after the results.", "values": {"plasma_frequency_eV": 2.43, "rms_fermi_velocity_1e5_m_per_s": 2.63, "resistivity_times_mean_free_path_1e-16_ohm_m2": 23.8}, "structure": {"cell": {"a": 6.067}, "sites": [["V", "4a", 0, 0, 0], ["Rh", "4c", 0.25, 0.25, 0.25], ["Sb", "4b", 0.5, 0.5, 0.5]], "relaxed_in": "r²SCAN", "starting_structure": "a calculated one from the Open Quantum Materials Database"}, "ground_state": {"method": "r²SCAN", "program": "dft", "energy_above_hull_meV_per_atom": 3, "magnetic_order": "antiferromagnetic"}, "notes_on_the_results": {"notes": ["On their own k-mesh, these sums have 0.61 states per eV and atom at the Fermi level.", "The remaining notes are on the crystal's structure and ground state.", "In its magnetic order, a distortion strains the crystal by up to 0.9%, which is averaged out in the structure that is given."]}, "run_times": {"this_property": ["r²SCAN single point with band energies (6 atoms, 768 k-points, bands at 75 k-points, spin-polarised): 36 s on 4 vCPUs (AMD EPYC).", "r²SCAN single point with band energies, 4 runs (6 atoms, 768 k-points, spin-polarised): from 18 s (bands at 180 k-points) to 27 s (bands at 432 k-points) on 16 vCPUs (AMD EPYC), summing to 97 s.", "BoltzTraP2, band interpolation and Boltzmann transport, 3 runs (6 atoms, 10 bands): from 5 s (75 irreducible k-points) to 6 s (432 irreducible k-points) on 4 vCPUs (AMD EPYC), summing to 16 s.", "Together these used 29 vCPU-minutes."]}}